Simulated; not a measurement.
{"formula": "Rb2Cd(SeO3)2", "space_group": "R-3m", "property": "doping limits", "method": {"name": "r²SCAN supercells of the charged native defects, at one k-point, corrected for their size, and set against HSE06's band edges", "program": "VASP 6.6.1, with our DFT code for the band edges and the permittivity, and pydefect 0.10.1 for the correction", "known_error": "Where two crystals' limits differed by 0.75 eV or more, the one with the lower value had reached the higher measured carrier density in 26 of 26 p-type pairs, mostly against three oxides, and 36 of 47 n-type ones, and in wide gaps the limits can be too hopeful by 0.7 eV or more."}, "notes": ["The limits are from vacancies of Rb, Cd, Se and O; the vacancy of a whole SeO₃ ion; interstitial Rb, Cd, Se and O; the antisites O on Rb, O on Cd, O on Se, Rb on O, Cd on O, Cd on Rb, Se on O, Se on Cd, Rb on Cd, Rb on Se and Cd on Se. Net charges are in brackets, with any spin. With its electrons paired, each is taken at its usual charges, or, if it has none, at growing charges of both signs, up to one that is too great for it, and beyond 4 only as far as its ions' full charges lead. Unpaired electrons are tried where one of those states has a level for them. A listed state needn't be the defect's stable one anywhere in the gap, and at a high charge may include carriers that the host traps beside it. No molecular ion was calculated as an interstitial. The supercell has 66 atoms, and its images lie 11.0 Å apart. There, at one mean-value k-point, away from Γ, VASP relaxed 107 defect structures with PBEsol, and then, with r²SCAN, each defect's best at each charge that it held. A relaxation stops, often at its first step in the second functional, once it is predicted to gain under 4 meV more in the first or 8 meV in the second, and that gain is counted. One that runs out of steps may have up to 50 meV left. The size correction (after Kumagai and Oba) uses a static permittivity of 5.0 to 9.0 by axis.", "A limit is the Fermi level at which the first of these native defects costs nothing, and says nothing of whether a dopant dissolves or is shallow.", "The remaining notes are on the crystal's structure and ground state.", "The gap in r²SCAN is typically 20 to 30% too narrow, by our tests."], "caution": "Some of these results are doubtful; see the notes after them.", "structure": {"cell": {"a": 5.756, "c": 19.718}, "sites": [["Rb", "6c", 0, 0, 0.1968], ["Cd", "3a", 0, 0, 0], ["Se", "6c", 0, 0, 0.3732], ["O", "18h", 0.1546, 0.8454, 0.5903]], "relaxed_in": "r²SCAN", "starting_structure": "a measured one from the Crystallography Open Database"}, "values": {"host_band_gap_eV": 5.45, "p_type_limit_above_valence_band_eV": 0.68, "n_type_limit_below_conduction_band_eV": 2.01, "growth_for_these_limits": "the best for each doping", "are_only_lower_bounds": true}, "ground_state": {"method": "r²SCAN", "program": "our DFT code", "energy_above_hull_meV_per_atom": 0, "magnetic_order": "none"}, "notes_on_the_results": {"notes": ["Aligned by the mean electrostatic potential, HSE06's valence-band top lies 0.63 eV below r²SCAN's, and its conduction-band bottom 0.37 eV above r²SCAN's, whose gap is 4.44 eV with the supercell's settings. The chemical potentials are bounded by the crystal's competing phases, calculated in our DFT code with r²SCAN at 0 K, and by O₂ at 1000 K and 1 bar, with free energies from CODATA and the NIST-JANAF tables. Any lower form of its own formula is ignored.", "p-type limit: 0.68 eV, counted from the valence-band top into the gap. With the Fermi level there, the SeO₃ vacancy (2+) and Se on Cd (2+) cost nothing. This is in the growth that favours p-type doping most, with chemical potentials, counted from the elements at 0 K, of −3.14 eV for Rb, −1.97 eV for Cd, −0.33 eV for Se and −1.10 eV for O, in equilibrium with O₂ gas at 1000 K and 1 bar and solid CdSeO₃ from the Materials Project.", "In that growth, with the Fermi level at the valence-band top, the formation energies, in the order in which the donors would pin it, are −1.36 eV for the SeO₃ vacancy (2+), −1.36 eV for Se on Cd (2+), −1.35 eV for the O vacancy (2+), −0.88 eV for interstitial Cd (2+), −0.44 eV for the O vacancy (+, spin 1/2), −1.16 eV for Se on Cd (3+, spin 1/2), −1.13 eV for Se on Cd (4+), −0.22 eV for Cd on Rb (+), −0.33 eV for Rb on O (3+), −0.15 eV for Cd on O (4+), 0.09 eV for interstitial Se (3+, spin 1/2), 0.36 eV for Cd on O (3+, spin 1/2), 0.95 eV for Se on O (4+), 0.62 eV for Se on O (2+), 1.09 eV for Se on O (3+, spin 1/2), 0.82 eV for Rb on O (2+, spin 1/2), 1.18 eV for Cd on O (2+), 1.24 eV for interstitial Rb (+), 1.61 eV for Se on Cd (+, spin 1/2), 1.93 eV for Se on O (+, spin 1/2), 2.08 eV for the SeO₃ vacancy (+, spin 1/2), 2.29 eV for interstitial Cd (+, spin 1/2), 2.50 eV for Rb on O (+), 3.48 eV for O on Rb (+), 3.50 eV for Cd on O (+, spin 1/2), 5.57 eV for O on Cd (+, spin 1/2) and 5.87 eV for O on Se (+, spin 1/2). Where a defect costs more at a greater charge, by these energies it never takes that charge with the Fermi level in the gap. For interstitial Se (6+), a lower form of Se on O (4+) and Se on O (6+) there is only a rough estimate from PBEsol, by which each would pin the Fermi level later. Around the SeO₃ vacancy (2+), its 3 nearest Cd (at first 3.58 Å away) move about 0.2 Å outwards, its 7 nearest Rb (at first 3.59 to 4.19 Å away) move by up to 0.2 Å outwards and 0.1 Å inwards, and its 3 nearest Se (at first 3.94 Å away) move about 0.1 Å inwards, counted from where the ion's middle was.", "n-type limit: 2.01 eV, counted from the conduction-band bottom into the gap. With the Fermi level there, the Rb vacancy (−) costs nothing. This is in the growth that favours n-type doping most, with chemical potentials, counted from the elements at 0 K, of −2.22 eV for Rb, −1.01 eV for Cd, −0.52 eV for Se and −1.50 eV for O, in equilibrium with solid Rb₂SeO₃ (structure by analogy), solid CdO from the Materials Project and solid CdSe from the Materials Project. The limit depends on how stable solid Rb₂SeO₃ really is, for which only a predicted structure was used.", "In that growth, with the Fermi level at the conduction-band bottom, the formation energies, in the order in which the acceptors would pin it, are −2.01 eV for the Rb vacancy (−), −1.78 eV for Rb on Cd (−), −3.48 eV for the Cd vacancy (2−), −2.90 eV for O on Rb (3−), −2.58 eV for O on Cd (3−, spin 1/2), −3.34 eV for O on Cd (4−), −0.82 eV for O on Rb (−), −1.64 eV for O on Rb (2−, spin 1/2), −1.62 eV for interstitial O (2−), −0.55 eV for Cd on Se (2−), 0.00 eV for interstitial O (−, spin 1/2), 0.03 eV for O on Cd (2−), 0.70 eV for Se on O (4−), 1.01 eV for the Se vacancy (4−), 0.95 eV for Se on O (3−, spin 1/2), 1.20 eV for the Se vacancy (3−, spin 1/2), 1.02 eV for Se on O (2−), 2.15 eV for O on Se (4−), 2.76 eV for Cd on O (4−), 2.23 eV for Cd on O (3−, spin 1/2), 2.28 eV for O on Se (3−, spin 1/2), 2.66 eV for Rb on O (3−), 2.09 eV for Cd on O (2−), 1.16 eV for the Cd vacancy (−, spin 1/2), 2.57 eV for O on Se (2−), 1.32 eV for Se on O (−, spin 1/2), 3.48 eV for Rb on O (2−, spin 1/2), 1.81 eV for Cd on Se (−, spin 1/2), 2.74 eV for O on Cd (−, spin 1/2), 3.80 eV for Cd on O (−, spin 1/2), 3.94 eV for O on Se (−, spin 1/2) and 3.95 eV for Rb on O (−). Where a defect costs more at a greater charge, by these energies it never takes that charge with the Fermi level in the gap. For a lower form of O on Cd (2−), a lower form of O on Se (4−), Rb on Se (3−), a lower form of Cd on O (4−) and Cd on O (5−) there is only a rough estimate from PBEsol, by which each would pin the Fermi level later. Around the Rb vacancy (−), its 9 nearest O (at first 2.97 to 3.12 Å away) move about 0.1 Å outwards, its nearest Se (at first 3.48 Å away) moves about 0.05 Å inwards, and its 3 nearest Rb (at first 3.53 Å away) move about 0.4 Å inwards.", "HSE06 often falls short in a gap this wide. DD-RSH-CAM, a hybrid whose exact exchange follows the crystal's screening in r²SCAN, puts the band edges 7.5 eV apart, by our DFT code and without spin–orbit coupling. In oxides that is often 0.5 eV or more too wide. With its edges in place of HSE06's, the same defects would give a p-type limit of 1.93 eV and an n-type limit of 2.82 eV. In our tests on four oxides and nitrides, published n-type limits lay within about 0.2 eV of DD-RSH-CAM's, and three p-type ones between the two hybrids'.", "Interstitial Se (4+), O on Rb (3+), O on Rb (2+), O on Cd (2+), O on Se (2+) and Cd on Rb (2+) are left out, since each doesn't hold that charge here, and takes electrons from the valence band or from distant atoms. O on Se (6−) is left out, since it doesn't hold that charge here, and gives electrons to the conduction band or to distant atoms. Whether a defect holds a charge was tested only in PBEsol or r²SCAN, so a state that is left out might be held with the Fermi level between r²SCAN's band edge and HSE06's. A hole or an electron in a wide orbital that is made of a band's own states is taken to move with that band's edge from r²SCAN to HSE06. The formation energies above include that change, which is 0.63 eV for O on Cd (+, spin 1/2) and 0.63 eV for the Cd vacancy (−, spin 1/2).", "A self-trapped hole in the perfect crystal, which isn't counted here, costs nothing with the Fermi level 0.88 eV above the valence-band top, so by this method it pins the Fermi level there first."]}, "run_times": {"this_property": ["Our DFT code, r²SCAN single point (11 atoms, 4×4×4 k-mesh): 9 s on 4 vCPUs (Intel Xeon).", "Our DFT code, HSE06 single point with band energies (11 atoms, 36 k-points, bands at 3 k-points): 24 s on 16 vCPUs (Intel Xeon).", "Our DFT code, r²SCAN single point with band energies (11 atoms, 108 k-points, bands at 4 k-points): 11 s on 4 vCPUs (Intel Xeon).", "Our DFT code, r²SCAN DFPT Γ-point phonons, permittivity and Born charges with their ground state (11 atoms, 4×4×4 k-mesh, further k-points of its own for the field's response): 36 s on 16 vCPUs (Intel Xeon).", "pydefect, finite-size charge corrections, 167 runs: 1 to 4 s each on 4 vCPUs, summing to 6.5 min.", "Our DFT code, r²SCAN DFPT permittivity and Born charges with their ground state (11 atoms, 4×4×4 k-mesh, further k-points of its own for the field's response): 11 s on 16 vCPUs (AMD EPYC).", "Our DFT code, RPA@r²SCAN dielectric matrix at one q-point with its ground state (11 atoms, 4 k-points, 787 empty bands, 150 eV screening cutoff): 16 s on 16 vCPUs (Intel Xeon).", "Our DFT code, DD-RSH-CAM single point (11 atoms, 36 k-points): 40 s on 16 vCPUs (Intel Xeon).", "Our DFT code, DD-RSH-CAM's screened stand-in single point with band energies (11 atoms, 36 k-points, bands at 3 k-points): 51 s on 16 vCPUs (Intel Xeon).", "Its runs, timed or not, include those on the perfect crystal, and any on an element, but not those behind its hull of competing phases."]}}